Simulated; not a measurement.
{"formula": "TaTe5", "space_group": "Cmcm", "property": "Bader charges", "method": {"name": "r²SCAN+rVV10, with Bader's analysis of the density", "program": "our DFT code", "known_error": "In our tests on over 100 crystals, our DFT code's and VASP's mean charges of an element differed by 0.01 e in the median, and by about 0.3 e at most, in perchlorates, where our DFT code's match a calculation with all the electrons."}, "notes": ["Sites are numbered by element in the order of the structure's list, and are given only where an element's atoms differ by 0.05 e or more.", "A Bader charge is not an oxidation state: in a salt it's usually smaller, and in an alloy it also counts how the atoms share the space.", "Our own script averages the atoms' charges, and gives any maximum of the density on a bond between two like atoms of a non-metal or metalloid to those atoms.", "Electrons between the atoms, as in an electride, count as an atom's unless the density has a maximum there.", "The values leave out spin–orbit coupling."], "values": {"mean_charges_e": {"Ta": 1.38, "Te": -0.28}, "charges_of_unlike_sites_e": {"Te1": -0.43, "Te2": -0.16, "Te3": -0.32}, "mean_basin_volumes_Å3": {"Ta": 15.1, "Te": 34.5}}, "structure": {"cell": {"a": 3.796, "b": 14.282, "c": 13.955}, "sites": [["Ta", "4c", 0, 0.1987, 0.25], ["Te", "4c", 0, 0.8477, 0.25], ["Te", "8f", 0, 0.2984, 0.0669], ["Te", "8f", 0, 0.4165, 0.6501]], "relaxed_in": "r²SCAN+rVV10", "starting_structure": "a calculated one from the Alexandria database"}, "ground_state": {"method": "r²SCAN+rVV10", "program": "our DFT code", "energy_above_hull_meV_per_atom": 67, "magnetic_order": "none"}, "run_times": {"this_property": ["Our DFT code, r²SCAN+rVV10 single point with Bader charges (12 atoms, 324 k-points): 28 s on 16 vCPUs (AMD EPYC)."]}}